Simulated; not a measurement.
{"formula": "NdSeCl", "space_group": "Pnma", "property": "band gap", "method": {"name": "HSE06, without phonons or spin–orbit coupling", "program": "our DFT code", "known_error": "In our tests on six semiconductors with 4f electrons in the core, HSE06's gap was narrower than the measured one, mostly an edge of absorption, by 0.35 eV on average and by up to 0.6."}, "notes": ["HSE06's band edges were sought on its k-mesh, at points where the ground state's bands lie at or near their edges, and where its own levels pointed to a narrower gap. So a place that symmetry doesn't fix is usually taken from those bands, and is only rough.", "Real 4f levels can lie within the gap, and absorb light below it.", "Coordinates of k are in the reciprocal axes of the conventional cell.", "The remaining notes are on the crystal's structure and ground state.", "Nd is calculated as trivalent, with its 4f electrons held in the core, so their moment and levels are left out. Its PAW file is pslibrary's, regenerated with an added f projector that was set by agreement with VASP."], "values": {"band_gap_eV": 3.02, "gap_type": "indirect", "valence_top_at": "Γ", "conduction_bottom_at": "near k = (0, 0.23, 0.14)", "least_direct_gap_eV": 3.19, "least_direct_gap_at": "Γ"}, "structure": {"cell": {"a": 13.806, "b": 4.393, "c": 5.655}, "sites": [["Nd", "4c", 0.1495, 0.25, 0.0413], ["Se", "4c", 0.2106, 0.25, 0.5432], ["Cl", "4c", 0.4693, 0.25, 0.7178]], "relaxed_in": "r²SCAN+rVV10", "starting_structure": "a calculated one from the Open Quantum Materials Database"}, "ground_state": {"method": "r²SCAN+rVV10", "program": "our DFT code", "energy_above_hull_meV_per_atom": 35, "band_gap_eV": 2.5, "magnetic_order_without_4f_moments": "none"}, "notes_on_the_results": {"notes": ["The remaining notes are on the crystal's structure and ground state.", "The crystal lies 35 meV per atom above another structure of this formula, one built by analogy with a form of LaSeCl, in space group Pnma too but with its atoms arranged differently."]}, "run_times": {"this_property": ["Our DFT code, HSE06 single point with band energies (12 atoms, 24 k-points, bands at 5 k-points): 4.1 min on 16 vCPUs (Intel Xeon)."]}}